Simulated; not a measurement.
{"formula": "Sr3Ga3SbSi2O14", "space_group": "P321", "property": "Pockels effect", "method": {"name": "r²SCAN perturbation theory for χ⁽²⁾, the Raman tensors, the Born charges and the vibrations at Γ, in a clamped cell at 0 K and at low optical frequency", "program": "The DFT code, with our own scripts for combining those by Veithen, Gonze and Ghosez's formula", "known_error": "In our tests on ten bulk crystals with gaps over 1.5 eV in r²SCAN, a main entry was typically 16% from the measured one and 0.6 to 1.3 times it, but three or four times off against films of AlN and GaN, and other entries were rougher."}, "notes": ["r is in Voigt's notation, with x along a and z along c. Symmetry gives the entries that aren't listed, and all change sign in the inverted crystal.", "Each largest value is over all polarisations of the light and directions of the field. The field's sense, which isn't given, is the one that makes r positive, and its parts' signs follow that.", "A field E changes the refractive index n by −n³rE/2.", "The values leave out spin–orbit coupling.", "The remaining notes are on the crystal's structure and ground state.", "The gap in r²SCAN is typically 20 to 30% too narrow, by our tests."], "structure": {"cell": {"a": 8.286, "c": 5.091}, "sites": [["Sr", "3e", 0.4324, 0, 0], ["Ga", "3f", 0.7493, 0, 0.5], ["Sb", "1a", 0, 0, 0], ["Si", "2d", "1/3", "2/3", 0.4674], ["O", "2d", "1/3", "2/3", 0.7812], ["O", "6g", 0.094, 0.2223, 0.7711], ["O", "6g", 0.1681, 0.6952, 0.3348]], "relaxed_in": "r²SCAN", "starting_structure": "a calculated one from the Materials Cloud three-dimensional crystals database, as copied in the data set Massive Atomic Diversity"}, "values": {"largest_r_pm_per_V": 0.76, "largest_n3r_pm_per_V": 4.16, "largest_n3r_over_the_permittivity_along_the_field_pm_per_V": 0.39, "of_the_largest_r": {"light_polarised": "at θ = 58° from z and φ = 30° from x", "field": "along b", "electrons_part_pm_per_V": 0.26, "ions_part_pm_per_V": 0.5, "clamped_permittivity_along_the_field": 10.7, "vibrations_that_give_most": [{"frequency_cm-1": 194, "part_pm_per_V": 0.22, "kinetic_energy": "63% on O and 17% on Ga"}, {"frequency_cm-1": 155, "part_pm_per_V": 0.2, "kinetic_energy": "42% on O, 23% on Sb, 18% on Sr and 16% on Ga"}, {"frequency_cm-1": 294, "part_pm_per_V": -0.15, "kinetic_energy": "86% on O"}]}, "r_pm_per_V": {"r41": 0.48, "r11": 0.47}, "electrons_parts_pm_per_V": {"r41": 0.0, "r11": 0.36}, "ions_parts_pm_per_V": {"r41": 0.48, "r11": 0.1}, "refractive_indices_for_light_polarised": {"across c": 1.753, "along c": 1.777}}, "ground_state": {"method": "r²SCAN", "program": "dft", "energy_above_hull_meV_per_atom": 0, "magnetic_order": "none"}, "notes_on_the_results": {"notes": ["The electrons' response keeps r²SCAN's own gap, which is about 4.4 eV on its k-mesh, though a mesh can miss the band edges. The cell is clamped, as above its acoustic resonances, so the part that a piezoelectric strain adds is left out.", "The product n³r is largest for about the same light and field as r.", "The ratio of n³r to the clamped permittivity along the field is largest for about the same light and field as r."]}, "run_times": {"this_property": ["r²SCAN DFPT Raman tensors and χ⁽²⁾ with their ground state (23 atoms, 12 k-points, 45-point k-mesh for the density and further k-points of its own for the field's response): 3.8 min on 16 vCPUs (AMD EPYC).", "r²SCAN DFPT Γ-point phonons, permittivity and Born charges with their ground state (23 atoms, 36 k-points, further k-points of its own for the field's response): 61 s on 16 vCPUs (AMD EPYC).", "Together these used 77 vCPU-minutes."]}}